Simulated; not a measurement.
{"formula": "NaNpO2(CO3)", "space_group": "Pmn2_1", "property": "piezoelectric response", "method": {"name": "r²SCAN, from the Berry phases and stresses of strained cells, the Born charges and the vibrations at Γ, at 0 K, with those charges from Berry phases, and with the electronic permittivity in HSE06, in its magnetic order", "program": "dft", "known_error": "In our tests of r²SCAN on three crystals like wurtzite, d₃₃ was 2 to 20% from the measured one, and a soft crystal's coefficients, or those whose electrons' and atoms' parts largely cancel, can be much further off; none of those tests was on a magnet."}, "notes": ["Perturbation theory here doesn't take r²SCAN with spin, so the electronic permittivity, on which k² and g rest in part, is HSE06's. In our tests HSE06's electronic permittivity was 5% below the measured one in MnO, and 7 to 25% below PBEsol+U's in four oxides.", "The coefficients are the independent ones of one domain, in Voigt's notation, with x along a and y in the plane of a and b. e is for a held strain, and d for a free crystal. Both change sign in the inverted crystal.", "The values leave out spin–orbit coupling.", "The remaining notes are on the crystal's structure and ground state.", "A partly filled 5f shell has several states in r²SCAN, and a calculation can end in one that is up to 0.1 eV per atom above the lowest, with another gap and another ranking of the magnetic orders.", "The ground state's moments on neptunium are the spins alone, without the orbital moments that spin–orbit coupling brings. The real moments on neptunium, and their order, may be quite different, or they may vanish.", "r²SCAN puts the filled 5f levels of neptunium too high and the empty ones too low, so the real gap may be much wider than r²SCAN's, as it was by 1.5 to 2 eV in our tests of three dioxides.", "r²SCAN can choose the wrong magnetic order, or give one to a crystal that really has none."], "caution": "Some of these results are doubtful; see the notes after them.", "structure": {"cell": {"a": 4.89, "b": 4.385, "c": 10.602}, "sites": [["Na", "2a", 0, 0.2786, 0], ["Np", "2a", 0, 0.7662, 0.2551], ["C", "2a", 0, 0.85, 0.7518], ["O", "2a", 0, 0.1387, 0.7801], ["O", "2a", 0, 0.742, 0.4267], ["O", "2a", 0, 0.7802, 0.0819], ["O", "4b", 0.2322, 0.723, 0.7382]], "relaxed_in": "r²SCAN", "starting_structure": "a calculated one from the Materials Project"}, "values": {"largest_longitudinal_e_C_per_m2": 0.35, "largest_longitudinal_d_pC_per_N": null, "largest_shear_d_pC_per_N": null, "size_of_hydrostatic_d_pC_per_N": null, "largest_longitudinal_g_mV_m_per_N": 337, "largest_thickness_coupling_k2_percent": 2.4, "largest_shear_thickness_coupling_k2_percent": null, "largest_clamped_film_e31f_C_per_m2": 0.54, "largest_harvesting_figure_GPa": null, "e_C_per_m2": {"e15": -0.41, "e24": 0.18, "e31": -0.06, "e32": 0.09, "e33": -0.06}, "d_pC_per_N": null, "elastic_constants_GPa": {"C11": 199, "C12": 55.5, "C13": 8.5, "C22": 130, "C23": 20.4, "C33": 27.2, "C44": 12.7, "C55": 5.8, "C66": 43.3}}, "ground_state": {"method": "r²SCAN", "program": "dft", "energy_above_hull_meV_per_atom": 0, "magnetic_order": "ferromagnetic", "kind_of_order_is_decided_in_this_method": false}, "notes_on_the_results": {"notes": ["Strain coefficients, for a free crystal, as calculated but too unsure to count: d₁₅ = −70.6, d₂₄ = 13.9, d₃₁ = −0.6, d₃₂ = 1.5 and d₃₃ = −3.3 pC/N.", "The longitudinal e is largest in size along (x, y, z) = (0.80, 0.00, 0.60), at −0.35 C/m². Of that, +0.06 comes from the electrons with the atoms held, and −0.41 from the atoms' shifts, to which the vibration at 81 cm⁻¹ (81% Na and 14% O, by kinetic energy) gives −0.34.", "A plate's most nearly longitudinal thickness vibration has a coupling k² of up to 2.4%, with the plate's normal along (x, y, z) = (0.61, 0.01, 0.79). Along it, the static permittivity with the cell held is 6.6, and the stiffness against stretching is 48 GPa. A shear thickness vibration's k² is too unsure to count as a result, since a small error in the forces would change it by more than a quarter.", "In a film that its substrate holds in the plane, the transverse coefficient e₃₁,f, which is the charge on its faces for a stretch in the plane, is up to 0.54 C/m² in size, with the film's normal along (x, y, z) = (0.86, 0.29, 0.43). With that normal, e₃₁,f is +0.54 C/m² for a stretch along (x, y, z) = (−0.52, 0.48, 0.71), against +0.10 for one across that. Of the +0.54, −0.04 comes from the electrons with the atoms held, and +0.58 from the atoms' shifts, to which the vibration at 81 cm⁻¹ (81% Na and 14% O, by kinetic energy) gives +0.55. Its square over the permittivity is too unsure to count as a result, since a small error in the forces would change that by more than a quarter.", "The strain coefficients d are too unsure to count one by one, since together they would change by more than a quarter with C₁₁, C₂₂, … C₆₆ each 1 GPa stiffer and the vibrations stiffer by their likely error. Most of that change comes from the vibrations, the lowest of which is at 25 cm⁻¹. So stiffened, the largest longitudinal d would be 18.9 pC/N and the largest shear coefficient would be 46.9 pC/N. A plate's largest voltage coefficient g is less sensitive, and is 337 mV m/N in size, with the field along (x, y, z) = (0.70, 0.00, 0.71). The hydrostatic coefficient is left out. We give no slope with pressure for a crystal with Np. For a field along the polar axis, in whichever sense gives the larger result, the least of the three principal strain coefficients is −1.5 pC/N.", "Those oversensitive figures came out as follows: the shear k² 25.8%, e₃₁,f²/ε 3.8 GPa, the largest longitudinal d 28.1 pC/N and the largest shear coefficient 70.6 pC/N.", "For comparison, the crystal was relaxed again and calculated wholly in PBEsol, with a U of 4 eV on Np. Its volume there is 1.6% larger. Its gap on the k-mesh is then 3.81 eV. That gives a largest longitudinal e of 0.29 C/m² and d of 17.6 pC/N, though a small error in the forces would change that d by more than a quarter. That relaxation, and any run in PBEsol with phonons or Berry phases, count in this record's times, but not in its values.", "The remaining notes are on the crystal's structure and ground state.", "The magnetic order is undecided, since the lowest states are too close to rank with confidence."]}, "run_times": {"this_property": ["r²SCAN finite-difference Γ-point phonons with their ground state (16 atoms, 64 k-points, spin-polarised): 17 min on 16 vCPUs (AMD EPYC).", "r²SCAN single point with Berry-phase polarisation (16 atoms, 126 k-points, spin-polarised): 1.8 min on 4 vCPUs (AMD EPYC).", "r²SCAN single point with Berry-phase polarisation, 37 runs (16 atoms, spin-polarised): from 60 s (126 k-points) to 2.5 min (224 k-points) on 16 vCPUs (AMD EPYC), summing to 57 min.", "HSE06 single point (16 atoms, 24 k-points, spin-polarised): 3.0 min on 16 vCPUs (AMD EPYC).", "HSE06 DFPT permittivity and Born charges with their ground state (16 atoms, 24 k-points, spin-polarised): 16 min on 32 vCPUs (AMD EPYC).", "PBEsol+U single point, 5 runs (16 atoms, spin-polarised): from 13 s (24 k-points, light settings) to 86 s (168 k-points) on 4 vCPUs, summing to 3.0 min.", "PBEsol+U single point (16 atoms, 48 k-points, spin-polarised): 25 s on 16 vCPUs (AMD EPYC).", "PBEsol+U search for the lowest filling of the orbitals, 2 runs (16 atoms, 18 k-points, spin-polarised, light settings): 13 to 46 s each on 4 vCPUs (Intel Xeon).", "PBEsol+U relaxation (16 atoms, 48 k-points, spin-polarised, 9 steps): 3.1 min on 4 vCPUs (Intel Xeon).", "PBEsol+U single point with band energies (16 atoms, 168 k-points, bands at 85 k-points, spin-polarised): 31 s on 16 vCPUs (AMD EPYC).", "PBEsol+U single point with band energies (16 atoms, 168 k-points, bands at 4 k-points, spin-polarised): 85 s on 4 vCPUs (Intel Xeon).", "PBEsol+U DFPT Γ-point phonons, permittivity and Born charges with their ground state (16 atoms, 48 k-points, spin-polarised): 10 min on 16 vCPUs (AMD EPYC).", "PBEsol+U single point with Berry-phase polarisation, 7 runs (16 atoms, 90 k-points, spin-polarised): 1.8 to 3.2 min each on 4 vCPUs (AMD EPYC), summing to 18 min.", "Together these used 34 vCPU-hours."]}}